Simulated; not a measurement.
{"formula": "K3Pm3ZrS8", "space_group": "R-3m", "property": "effective masses", "method": {"name": "r²SCAN+rVV10 without spin–orbit coupling or phonons, as the bare bands' conductivity masses, averaged over each edge's carriers at 300 K", "program": "Our DFT code and BoltzTraP2 26.3.1", "known_error": "We have no test with 4f electrons in the core, and in our tests against HSE06 with spin–orbit coupling, r²SCAN's mean masses were 8% off for the electrons of 12 semiconductors and 13% off for the holes of nine, which were mostly too light."}, "notes": ["A carrier's mass is the harmonic mean over directions.", "The distance to the next band is the least at one k-point, among the states within 0.1 eV of the edge.", "Real 4f levels, which are left out, can lie within the gap, and then take the place of a band edge.", "Spin–orbit coupling splits a degenerate valence top, and can make the holes' density-of-states mass lighter.", "The remaining notes are on the crystal's structure and ground state.", "Pm is calculated as trivalent, with its 4f electrons held in the core, so their moment and levels are left out. Its PAW file is pslibrary's, regenerated with an added f projector that was set by agreement with VASP.", "The gap in r²SCAN+rVV10 is usually too narrow, but the 4f levels that are left out, above all Pr's and Tb's, can really lie inside a wide gap, and make the real one narrower still."], "values": {"electron_mass_mₑ": 0.69, "electron_masses_by_direction_mₑ": {"in the ab plane": 0.53, "along c": 1.8}, "electron_density_of_states_mass_mₑ": 0.74, "effective_density_of_conduction_states_at_300_K_per_cm3": 1.6e+19, "conduction_bottom_at": "Γ", "distance_to_the_next_conduction_band_eV": 0.25, "hole_mass_mₑ": 0.92, "hole_masses_by_direction_mₑ": {"in the ab plane": 0.64, "along c": 7.5}, "hole_density_of_states_mass_mₑ": 2.0, "effective_density_of_valence_states_at_300_K_per_cm3": 7.1e+19, "valence_top_at": "Γ", "distance_to_the_next_valence_band_eV": 0.0}, "structure": {"cell": {"a": 8.081, "c": 22.139}, "sites": [["K", "9d", 0.5, 0, 0.5], ["Pm", "9e", 0.5, 0, 0], ["Zr", "3a", 0, 0, 0], ["S", "6c", 0, 0, 0.2634], ["S", "18h", 0.1548, 0.8452, 0.0658]], "relaxed_in": "r²SCAN+rVV10", "starting_structure": "a calculated one from the Alexandria database"}, "ground_state": {"method": "r²SCAN+rVV10", "program": "our DFT code", "energy_above_hull_meV_per_atom": 19, "magnetic_order_without_4f_moments": "none"}, "notes_on_the_results": {"notes": ["Two bands meet at the valence top, to within 5 meV."]}, "run_times": {"this_property": ["Our DFT code, r²SCAN+rVV10 single point with band energies (15 atoms, 25 k-points, bands at 19 k-points): 25 s on 4 vCPUs (Intel Xeon).", "Our DFT code, r²SCAN+rVV10 single point with band energies, 5 runs (15 atoms, 25 k-points): from 15 s (bands at 176 k-points) to 29 s (bands at 320 k-points) on 16 vCPUs (Intel Xeon), summing to 1.7 min.", "BoltzTraP2, band interpolation and Boltzmann transport (15 atoms, 7 bands, 381 irreducible k-points): 14 s on 4 vCPUs (AMD EPYC).", "Together these used 30 vCPU-minutes."]}}